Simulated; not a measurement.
{"formula": "HoAl3(BO3)4", "space_group": "R32", "property": "refractive index and optical absorption", "method": {"name": "r²SCAN by independent particles, moved to HSE06's gap, without excitons, local fields, phonons or spin–orbit coupling", "program": "our DFT code"}, "notes": ["The 4f electrons of Ho are held in the core, so every transition from or to them is missing, and the real crystal can absorb light below these onsets.", "The onsets share the error of HSE06's gap. In our tests on 19 crystals other than halides to which it gave over 6 eV, HSE06 missed the measured gap, mostly an edge of absorption, by 0.65 eV on average, and was usually too narrow.", "Coordinates of k are in the reciprocal axes of the conventional cell.", "The remaining notes are on the crystal's structure and ground state.", "Ho is calculated as trivalent, with its 4f electrons held in the core, so their moment and levels are left out. Its PAW file is pslibrary's, regenerated with an added f projector that was set by agreement with VASP.", "The gap in r²SCAN is usually too narrow, but the 4f levels that are left out, above all Pr's and Tb's, can really lie inside a wide gap, and make the real one narrower still."], "structure": {"cell": {"a": 9.276, "c": 7.208}, "sites": [["Ho", "3a", 0, 0, 0], ["Al", "9d", 0.5556, 0, 0], ["B", "3b", 0, 0, 0.5], ["B", "9e", 0.4433, 0, 0.5], ["O", "9e", 0.5916, 0, 0.5], ["O", "9e", 0.8512, 0, 0.5], ["O", "18f", 0.033, 0.2164, 0.1872]], "relaxed_in": "r²SCAN", "starting_structure": "a measured one from the Crystallography Open Database"}, "values": {"refractive_index_at_long_wavelengths": 1.72, "electronic_permittivity": 2.94, "refractive_index_at_589_nm": 1.73, "refractive_index_at_589_nm_by_polarisation": {"across c": 1.75, "along c": 1.69}, "birefringence_at_long_wavelengths": 0.06, "birefringence_at_589_nm": 0.062, "abbe_number": 80, "onset_of_direct_absorption_at_1_per_μm_eV": 7.6, "onset_above_band_gap_eV": 0.07, "onset_of_direct_absorption_at_10_per_μm_eV": 8.26, "direct_absorption_at_589_nm_per_μm": 0, "efficiency_of_an_ideal_solar_cell_0.5_μm_thick_by_direct_absorption_percent": 0.0}, "ground_state": {"method": "r²SCAN", "program": "our DFT code", "energy_above_hull_meV_per_atom": 0, "magnetic_order_without_4f_moments": "none"}, "notes_on_the_results": {"notes": ["Every transition is moved up by 1.22 eV, which makes the least direct gap 7.59 eV, as in HSE06. The band gap in HSE06 is 7.53 eV, and without phonons nothing is absorbed between the two.", "The transition across r²SCAN's least direct gap, at a point near k = (0.14, 0, 0.57), is weak: its Kane energy 2|p|²/m is 0.03 eV, as a mean over polarisations. The first transition at that point whose mean Kane energy is 1 eV or more lies 1.58 eV higher.", "Some polarisation reaches 1 per μm at 7.59 eV, and at 7.79 eV all of them do, a spread of 0.20 eV. By axis, it is first reached at 7.59 eV across c and 7.79 eV along c.", "Up to 15 eV, the mean ε₂, smoothed, has peaks of 4.2 at 10.8 eV and 2.5 at 14.3 eV."], "on_the_method": {"known_error": "We have no test with 4f electrons held in the core, and in our tests on 54 other crystals with direct gaps over 1.2 eV, it missed the refractive index measured below the gap by 3% on average."}}, "run_times": {"this_property": ["Our DFT code, HSE06 single point with band energies (20 atoms, 28 k-points, bands at 5 k-points): 38 s on 16 vCPUs (AMD EPYC).", "Our DFT code, r²SCAN single point with independent-particle optics, 2 runs (20 atoms, 100 k-points): 18 s (1 k-point for the optics, 40 empty bands) and 1.9 min (54 empty bands) on 4 vCPUs (AMD EPYC).", "Together these used 19 vCPU-minutes."]}}